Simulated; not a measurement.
{"formula": "YSbOSe2", "space_group": "P4/nmm", "property": "band gap", "method": {"name": "HSE06, without phonons or spin–orbit coupling, but for the values that name the coupling", "program": "dft", "known_error": "In our tests HSE06 closed several narrow gaps, of up to 0.3 eV, and an optical one of 0.75 eV. A zero can also be false where the real crystal has a lower symmetry."}, "notes": ["The calculation keeps the crystal's symmetry, so it could miss a gap that needs orbitals or charges to order, or atoms to pair.", "The change that spin–orbit coupling makes to the gap is from HSE06 made self-consistent with it.", "A gap that the coupling opens usually lies between inverted bands.", "The remaining notes are on the crystal's structure and ground state.", "The ground state's two gaps alone don't show whether spin–orbit coupling has inverted the bands."], "caution": "The crystal's structure or ground state is in some doubt; see the notes after the results.", "values": {"band_gap_eV": 0.0, "band_gap_with_spin_orbit_eV": 0.14}, "structure": {"origin_choice": 2, "cell": {"a": 3.947, "c": 14.319}, "sites": [["Y", "2c", 0.25, 0.25, 0.0765], ["Sb", "2c", 0.25, 0.25, 0.6382], ["O", "2a", 0.75, 0.25, 0], ["Se", "2c", 0.25, 0.25, 0.3907], ["Se", "2c", 0.25, 0.25, 0.816]], "relaxed_in": "r²SCAN+rVV10", "starting_structure": "a guess, made by putting other elements into a structure that a learned potential had relaxed, and scaling its cell"}, "ground_state": {"method": "r²SCAN+rVV10", "program": "dft", "energy_above_hull_meV_per_atom": 26, "band_gap_eV": 0.0, "band_gap_with_spin_orbit_eV": 0.16, "magnetic_order": "none"}, "notes_on_the_results": {"notes": ["The bands touch, cross or nearly do, so any gap is under 0.05 eV.", "The band edges aren't followed once the gap has closed, so how far the bands overlap or have crossed is unknown.", "The remaining notes are on the crystal's structure and ground state.", "The ground state's bands, in r²SCAN+rVV10, touch or overlap only slightly, and that functional can close a real gap."]}, "run_times": {"this_property": ["HSE06 single point with band energies (10 atoms, 98 k-points, bands at 6 k-points): 44 s on 16 vCPUs (AMD EPYC).", "HSE06+SOC single point with band energies, 4 runs (10 atoms, 98 k-points): from 3.6 min (bands at 4 k-points) to 6.2 min (bands at 27 k-points) on 32 vCPUs (AMD EPYC), summing to 21 min.", "Together these used 11 vCPU-hours."]}}